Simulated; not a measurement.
{"formula": "InSnAsSe", "space_group": "P3m1", "property": "infrared spectrum", "method": {"name": "r²SCAN+rVV10, from the harmonic vibrations at Γ and the Born charges, with the response to a field in r²SCAN", "program": "dft", "known_error": "In our tests of r²SCAN on 200 measured infrared and Raman lines of 41 crystals, half of the frequencies were within 1.6% and nine in ten within 7%, soft ones worst, but no intensity was compared with a measurement."}, "notes": ["By symmetry, the optical modes are 3A1 + 3E, seen in both Raman and infrared spectra.", "Only a few kinds of bond are examined in naming a mode's motion, so it may also stretch others.", "The lines are at their harmonic, transverse frequencies. Stability away from Γ wasn't calculated. Intensities are areas, averaged over directions and for a mole of the formula as it's written. A relative one has the largest as 100. Brackets give the direction of the field that is absorbed. Only the main shares of the kinetic energy are given.", "The values leave out spin–orbit coupling."], "caution": "The crystal's structure or ground state is in some doubt; see the notes after the results.", "structure": {"cell": {"a": 4.059, "c": 8.163}, "sites": [["In", "1a", 0, 0, 0], ["Sn", "1a", 0, 0, 0.3441], ["As", "1b", "1/3", "2/3", 0.4923], ["Se", "1c", "2/3", "1/3", 0.8485]], "relaxed_in": "r²SCAN+rVV10", "starting_structure": "a calculated one from the Alexandria database"}, "values": {"infrared_active_lines": 6, "strongest_line_cm-1": 175, "its_intensity_km_per_mol": 285, "total_intensity_km_per_mol": 504, "highest_polar_longitudinal_frequency_cm-1": 232, "lines": [{"frequency_cm-1": 41, "symmetry": "E (⊥ c)", "relative_intensity": 0, "raman_active": true, "kinetic_energy": "In 32%, Sn 32%, As 18%"}, {"frequency_cm-1": 112, "symmetry": "A1 (∥ c)", "relative_intensity": 0, "raman_active": true, "kinetic_energy": "Se 39%, As 28%, Sn 20%"}, {"frequency_cm-1": 175, "symmetry": "E (⊥ c)", "relative_intensity": 100, "raman_active": true, "kinetic_energy": "Se 61%, In 38%", "motion": "stretches In–Se"}, {"frequency_cm-1": 195, "symmetry": "A1 (∥ c)", "relative_intensity": 19, "raman_active": true, "kinetic_energy": "In 41%, Se 36%, As 19%"}, {"frequency_cm-1": 216, "symmetry": "E (⊥ c)", "relative_intensity": 56, "raman_active": true, "kinetic_energy": "As 62%, Sn 38%", "motion": "stretches Sn–As"}, {"frequency_cm-1": 232, "symmetry": "A1 (∥ c)", "relative_intensity": 0, "raman_active": true, "kinetic_energy": "Sn 45%, As 34%, In 16%"}]}, "ground_state": {"method": "r²SCAN+rVV10", "program": "dft", "energy_above_hull_meV_per_atom": 67, "magnetic_order": "none"}, "notes_on_the_results": {"notes": ["The Born charges, as means over directions and each element's atoms, are 2.18 for In, 1.62 for Sn, −1.56 for As and −2.24 for Se. A line's dipole needn't follow from the mean Born charges, since their principal values run from 1.39 to 2.58 for In, from 0.88 to 1.99 for Sn, from −1.92 to −0.83 for As and from −2.64 to −1.44 for Se.", "The remaining notes are on the crystal's structure and ground state.", "In r²SCAN+rVV10, a gap as narrow as this crystal's is often half the real one, or less."]}, "run_times": {"this_property": ["r²SCAN+rVV10 finite-difference Γ-point phonons with their ground state (4 atoms, 405 k-points): 38 s on 16 vCPUs (Intel Xeon).", "r²SCAN DFPT permittivity and Born charges with their ground state (4 atoms, 405 k-points, 567-point k-mesh for the density and further k-points of its own for the field's response): 77 s on 16 vCPUs (Intel Xeon).", "Together these used 31 vCPU-minutes."]}}